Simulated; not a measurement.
{"formula": "MoSeS3Cl", "space_group": "P-1", "property": "band gap", "method": {"name": "HSE06, without phonons or spin–orbit coupling, but for the values that name the coupling", "program": "dft", "known_error": "We have no test on such crystals, and in our tests on other compounds of early transition metals HSE06 was usually wider than the measured gap, mostly an edge of absorption, by 0.4 to 1.0 eV."}, "notes": ["HSE06's band edges were sought on its k-mesh, at points where the ground state's bands lie at or near their edges, and where its own levels pointed to a narrower gap. So a place that symmetry doesn't fix is usually taken from those bands, and is only rough.", "Coordinates of k are in the reciprocal axes of the conventional cell."], "values": {"band_gap_eV": 2.18, "gap_type": "indirect", "valence_top_at": "zone-boundary point k = (0, 0.5, −0.5)", "conduction_bottom_at": "zone-boundary point k = (0.5, 0, 0)", "least_direct_gap_eV": 2.48, "least_direct_gap_at": "near k = (0.5, −0.33, 0.17)", "band_gap_with_spin_orbit_eV": 2.18}, "structure": {"cell": {"a": 6.158, "b": 7.326, "c": 7.001, "alpha": 112.76, "beta": 100.2, "gamma": 104.76}, "sites": [["Mo", "2i", 0.2237, 0.4991, 0.0001], ["Se", "2i", 0.1327, 0.7115, 0.3394], ["S", "2i", 0.0205, 0.6696, 0.8394], ["S", "2i", 0.4002, 0.2118, 0.9314], ["S", "2i", 0.4654, 0.547, 0.7624], ["Cl", "2i", 0.256, 0.0779, 0.3896]], "relaxed_in": "r²SCAN+rVV10", "starting_structure": "a calculated one from the Open Quantum Materials Database"}, "ground_state": {"method": "r²SCAN+rVV10", "program": "dft", "energy_above_hull_meV_per_atom": 53, "band_gap_eV": 1.64, "magnetic_order": "none"}, "notes_on_the_results": {"notes": ["Spin–orbit coupling doesn't change the gap in r²SCAN on this structure, and so is taken not to change HSE06's."]}, "run_times": {"this_property": ["HSE06 single point with band energies (12 atoms, 36 k-points, bands at 9 k-points): 41 s on 16 vCPUs (Intel Xeon).", "r²SCAN single point (12 atoms, 36 k-points): 10 s on 4 vCPUs (Intel Xeon).", "r²SCAN single point (12 atoms, 150 k-points): 12 s on 16 vCPUs (Intel Xeon).", "r²SCAN single point with band energies, 2 runs (12 atoms, 36 k-points): 7 s (bands at 74 k-points) and 25 s (bands at 156 k-points) on 16 vCPUs (Intel Xeon).", "r²SCAN single point with band energies (12 atoms, 36 k-points, bands at 45 k-points): 19 s on 4 vCPUs (Intel Xeon).", "r²SCAN+SOC single point with band energies (12 atoms, 36 k-points, with a search for the band edges over many further k-points): 28 s on 16 vCPUs (Intel Xeon).", "Together these used 32 vCPU-minutes.", "Of these, the runs added for a study of the band edges with spin–orbit coupling (methods run: r²SCAN, r²SCAN+SOC) used 21 vCPU-minutes.", "A calculation may also rest on runs that weren't added for it."]}}